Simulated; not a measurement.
{"formula": "ScCrN2", "space_group": "R-3m", "property": "relaxed structure and formation energy", "method": {"name": "r²SCAN", "program": "dft", "known_error": "On compounds other than oxides and halides in our tests, it missed measured formation enthalpies by 0.06 eV per atom and volumes by 1.6% on average. Its competing phases and elements may have used any of our builds. Put on one zero, their energies agreed within 0.13 meV per atom in nine of ten, but about one magnetic run in fifty ended in another state."}, "notes": ["A learned potential took the relaxation's first steps, and DFT finished it. No distortion of lower symmetry was looked for, except any that an order of spins or orbitals brings, so the crystal may be unstable against one.", "The hull is built from a list of measured and predicted phases of these elements, in the same method. Most of those were relaxed by a learned potential and then loosely by DFT, which in a few left the potential's cell as it was.", "In our tests the cohesive energies of 22 transition metals missed by 0.4 eV per atom on average, and a compound carries its elements' errors in proportion.", "Its gap is called direct or indirect in the zone of the magnetic cell, which is 4 times as large as the crystal's primitive cell and folds its bands.", "r²SCAN can choose the wrong magnetic order, or give one to a crystal that really has none."], "caution": "Some of these results are doubtful; see the notes after them.", "structure": {"cell": {"a": 3.064, "c": 14.709}, "sites": [["Sc", "3a", 0, 0, 0], ["Cr", "3b", 0, 0, 0.5], ["N", "6c", 0, 0, 0.2449]], "relaxed_in": "r²SCAN", "before_relaxation": {"source": "a calculated one from the Alexandria database", "space_group": "R-3m", "cell": {"a": 3.087, "c": 14.607}, "sites": [["Sc", "3a", 0, 0, 0], ["Cr", "3b", 0, 0, 0.5], ["N", "6c", 0, 0, 0.2434]]}}, "values": {"formation_energy_eV_per_atom": -1.543, "energy_above_hull_meV_per_atom": 0, "cohesive_energy_eV_per_atom": 5.82, "band_gap_eV": 1.38, "gap_is_direct": false, "least_direct_gap_eV": 1.73, "density_g_per_cm3": 5.21, "volume_Å3_per_atom": 9.97, "magnetic_order": "antiferromagnetic", "kind_of_order_is_decided_in_this_method": true, "net_moment_μB_per_formula_unit": 0.0, "dimensions_of_bonding": 3, "is_polar": false, "nearest_neighbours_Å": {"Cr–N": 2.11, "Sc–N": 2.2}, "neighbours": {"Sc": "6 N at 2.20 Å, 6 Cr at 3.02 Å and 6 Sc at 3.06 Å [ScN₆ octahedron]", "Cr": "6 N at 2.11 Å, 6 Sc at 3.02 Å and 6 Cr at 3.06 Å [CrN₆ octahedron, angles 87 to 93°]", "N": "3 Cr at 2.11 Å and 3 Sc at 2.20 Å"}, "lowest_mixture_of_other_formulas": [{"formula": "CrN", "space_group": "Fm-3m", "share_of_atoms": 0.5, "formation_energy_eV_per_atom": -0.862, "structure_is_from": "the Materials Project"}, {"formula": "ScN", "space_group": "Fm-3m", "share_of_atoms": 0.5, "formation_energy_eV_per_atom": -2.18, "structure_is_from": "the Materials Project"}], "energy_above_that_mixture_meV_per_atom": -22}, "notes_on_the_results": {"notes": ["Through its 6 N, Sc shares edges with 6 Sc and 6 Cr, and corners with 6 Cr. Through its 6 N, Cr shares edges with 6 Sc and 6 Cr, and corners with 6 Sc.", "The formation energy is relative to hcp Sc (ferromagnetic in r²SCAN, unlike the real metal; the moments lower that metal by about 40 meV per Sc atom), antiferromagnetic bcc Cr and N₂ molecules.", "Another structure of this formula, one from our own calculations in space group Fd-3m, lies 5 meV per atom above the crystal, which counts as a tie, and has nearly the same volume.", "The relaxed crystal is itself among the listed phases, one from our own calculations.", "A non-collinear magnetic order, of which none was calculated, is likely to be lower.", "In its magnetic order, a distortion shifts atoms by up to 0.04 Å, which is averaged out in the structure that is given. Before that averaging, Cr has 6 N (2 at 2.10, 2 at 2.11 and 2 at 2.13 Å).", "Without a U, the gap in r²SCAN of a compound with moments on an open d shell can be several times too narrow."]}, "run_times": {"relaxation_and_ground_state": ["The learned potential PET-OMat, first guess at the structure, which DFT may not use (4 atoms): 8 s on 4 vCPUs (AMD EPYC).", "r²SCAN single point, 8 runs: from 5 s (4 atoms, 256 k-points, spin-polarised) to 11 s (8 atoms, 432 k-points, spin-polarised) on 4 vCPUs (AMD EPYC), summing to 59 s.", "r²SCAN single point, 11 runs (spin-polarised): from 9 s (8 atoms, 800 k-points, light settings) to 30 s (16 atoms, 400 k-points) on 16 vCPUs (AMD EPYC), summing to 2.6 min.", "r²SCAN relaxation, 7 runs (spin-polarised): from 7 s (4 atoms, 1,323 k-points, 6 steps) to 16 s (16 atoms, 120 k-points, 6 steps) on 16 vCPUs (AMD EPYC), summing to 72 s.", "r²SCAN single point with band energies, 2 runs (16 atoms, 400 k-points, spin-polarised): 24 s (bands at 146 k-points) and 24 s (bands at 75 k-points) on 16 vCPUs (AMD EPYC).", "Together these used 78 vCPU-minutes."]}}